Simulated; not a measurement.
{"formula": "Sr2CdAs2", "space_group": "Cmc2_1", "property": "surface energy and band edges", "of": {"face": "(0 0 1)", "terminations": ["Sr, with Sr at 1.20 Å and As at 1.57 Å beneath it as cut", "Cd, with As at 0.70 Å beneath it as cut"]}, "method": {"name": "r²SCAN+rVV10 on a slab", "program": "dft"}, "notes": ["The cut breaks 8.0 Sr–As (3.13 to 3.19 Å) and 2.7 Cd–As (2.81 Å) bonds per nm², besides 5.3 Sr–Cd (3.34 Å) contacts, for the two new faces together.", "The slab's two sides differ, so its energy and stress are their means, and any pair of numbers is in the order of the terminations.", "The slab is bare and stoichiometric. A learned potential (PET-OMat) chose its cut."], "caution": "Some of these results are doubtful; see the notes after them.", "structure": {"cell": {"a": 4.446, "b": 16.887, "c": 7.595}, "sites": [["Sr", "4a", 0, 0.0344, 0], ["Sr", "4a", 0, 0.203, 0.3416], ["Cd", "4a", 0, 0.4044, 0.1565], ["As", "4a", 0, 0.1752, 0.7485], ["As", "4a", 0, 0.437, 0.7938]], "relaxed_in": "r²SCAN+rVV10", "starting_structure": "a measured one from the Crystallography Open Database", "slab": {"atoms": 30, "thickness_A": 22.8, "surface_cell": {"a": 4.45, "b": 8.73, "gamma": 104.8}}}, "values": {"mean_surface_energy_J_per_m2": null, "ionisation_energy_eV": null, "electron_affinity_eV": null}, "ground_state": {"method": "r²SCAN+rVV10", "program": "dft", "energy_above_hull_meV_per_atom": 0, "magnetic_order": "none"}, "notes_on_the_results": {"notes": ["As cut, the slab seems to have an electric field inside, from a polar cut or from charge that passes between its sides, and it wasn't relaxed. Another termination of this face needn't have one. Such a field tilts a slab's levels, and makes its energy depend on its thickness. So its figures are unreliable, and none is given as a value.", "The remaining notes are on the crystal's structure and ground state.", "At its size, the gap in r²SCAN+rVV10 is typically 20 to 40% too narrow, by our tests, and can be under half the real one."], "on_the_method": {"known_error": "None applies, since it gives no value."}}, "run_times": {"this_property": ["The learned potential PET-OMat, first guess at the structure, which DFT may not use (10 atoms): 10 s on 4 vCPUs (AMD EPYC).", "The learned potential PET-OMat, screening and relaxations of candidate slabs, 4 runs (at most 128 atoms): from 28 s (1 face) to 4.8 min (13 faces) on 16 vCPUs, summing to 6.6 min.", "r²SCAN+rVV10 relaxation in a fixed cell (30 atoms, 9 k-points, cell with vacuum, 6 steps): 96 s on 4 vCPUs (AMD EPYC 9R45).", "r²SCAN+rVV10 single point, 4 runs: from 17 s (10 atoms, 112 k-points) to 1.9 min (30 atoms, 12 k-points, cell with vacuum) on 4 vCPUs, summing to 4.3 min.", "r²SCAN+rVV10 relaxation in a fixed cell, 5 runs (cell with vacuum): from 34 s (20 atoms, 15 k-points, 5 steps) to 2.3 min (80 atoms, 6 k-points, 5 steps) on 16 vCPUs, summing to 5.8 min.", "r²SCAN+rVV10 single point, 14 runs: from 14 s (30 atoms, 6 k-points, cell with vacuum) to 9.4 min (60 atoms, 49 k-points, cell with vacuum) on 16 vCPUs, summing to 27 min.", "r²SCAN+rVV10 single point, 2 runs: 40 s (10 atoms, 140 k-points) and 53 s (20 atoms, 12 k-points, cell with vacuum) on 4 vCPUs (Intel Xeon).", "r²SCAN+rVV10 single point with band energies, 3 runs (cell with vacuum): from 1.9 min (30 atoms, 28 k-points, bands at 26 k-points) to 4.7 min (80 atoms, 8 k-points, bands at 14 k-points) on 16 vCPUs (Intel Xeon), summing to 8.7 min.", "r²SCAN+rVV10 single point with band energies, 2 runs (10 atoms, bands at 1 k-point): 20 s (48 k-points) and 27 s (80 k-points) on 4 vCPUs (Intel Xeon).", "HSE06 single point (10 atoms, 48 k-points): 22 s on 16 vCPUs (AMD EPYC).", "HSE06 single point, 3 runs (cell with vacuum): from 83 s (20 atoms, 12 k-points) to 5.1 min (50 atoms, 3 k-points) on 16 vCPUs (Intel Xeon), summing to 10 min.", "Together these used 16 vCPU-hours.", "These runs were for 5 cuts of its faces together."]}}